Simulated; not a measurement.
{"material": "amorphous SiO₂/largely crystalline HfO₂ with an oxide layer of 50% Ac and 50% Ce, at 3.6×10¹⁴ cations/cm²", "family": "thinner and thicker dipole layers between amorphous silica and largely crystalline hafnia", "design": {"dopant": "Ce", "codopant": "Ac", "share": 50, "cations": 4}, "added_cations_1e14_per_cm2": {"Ac": 1.81, "Ce": 1.81}, "method": "Learned potentials made this structure. NEP89 quenched the two films, and PET-MAD relaxed them, and then, with every mass set to 25 u, melted the middle of the stack at 5000 K, held it at 3200 K for 4.5 ps, cooled it to 1400 K in 9 ps and then to 100 K, and relaxed it. r²SCAN at 500 eV (PAW, Γ point, dipole correction) then relaxed it for up to 12 steps, towards 0.12 eV/Å. Atoms tagged 0 stayed where the potentials put them, and those tagged 2 moved as one body. The undoped stacks' and crystalline oxides' values were calculated beforehand in the DFT code, with the same PAW files. A threshold shift is the vacuum step of a blank, which is the same stack with a layer of HfO₂, less this stack's. The blank's layer has as many cations as this one. What HSE06 adds to the blank is taken from a blank with eight. No cell was tested for whether bonds still join the silica to the hafnia.", "check_against_measurements": "At this dose the method failed its check. With La, Al and Y, mean shifts from the blank were 0.165 V off, where predicting no shift gives 0.166, though the three came out in the measured order. From the stack with no layer, which wasn't the check's zero, they were 0.05 V off. The measured values were interpolated or scaled from other doses, and the other elements and quantities are unchecked at this one. No measured shift was compared for Ac. No measured shift was compared for Ce.", "limits": "There is no silicon channel, gate metal or fixed charge, and the layer was put at the interface by hand. The potentials have no explicit long-range electrostatics. PET-MAD's energies favour large dipoles more than r²SCAN's do, so it probably exaggerates differences between layers. The slab's free faces can set its gap. The melt's height is fixed by an assumed volume for each oxide, which the added thickness mostly repeats.", "note": "This is one small glass. Its step scatters from glass to glass by 0.6 to 1.2 V, depending on the layer, so only the mean of many is a prediction. A state's shares are as the DFT code divides it among the atoms, and another division would give other shares.", "zero_of_the_shifts": "The blank only adds HfO₂ to HfO₂, which should shift nothing, yet its vacuum step lies 0.21 ± 0.05 V from that of the stack with no layer, for an unknown cause. So the zero of these shifts is unsure by about that much, and those from the blank were mostly more negative than the measured ones.", "threshold_shift_of_all_cells_V": {"mean": -0.385, "standard_error": 0.079, "cells": 124, "mean_from_the_stack_with_no_layer": -0.179}, "r2SCAN": {"vacuum_step_hafnia_less_silica_eV": -0.984, "slab_gap_eV": 1.724, "highest_filled_state_shares": {"O": 0.91, "Si": 0.02, "Hf": 0.02, "Ce": 0.01, "Ac": 0.05}, "lowest_empty_state_shares": {"O": 0.04, "Si": 0.0, "Hf": 0.0, "Ce": 0.95, "Ac": 0.0}, "threshold_shift_V": -0.397, "largest_force_left_eV_per_angstrom": 0.054, "dopants": {"Ac": {"effective_coordination_number": 4.81, "oxygen_bond_angstrom": 2.523, "share_of_its_oxygens_on_Si": 0.64, "share_of_its_oxygens_on_Hf": 0.64}, "Ce": {"effective_coordination_number": 6.3, "oxygen_bond_angstrom": 2.324, "share_of_its_oxygens_on_Si": 0.23, "share_of_its_oxygens_on_Hf": 0.85}}, "Si_O_Si_bridges": 41, "oxygens_on_one_Si": 14, "O_O_bonds": 0}, "structure_from_the_learned_potentials": {"cell_angstrom": [10.5, 10.5, 28.0], "elements": "O O Si O O O O O O O Si O O O Si Si O O Si Si O O Si Si O O Si O Si Si O Si Si Si Si Si O Si Si O Si O Si O O O O O Si O O O O O O Si O O O O O O O Si O O Si O O O O O Hf O O Hf O O O O O Hf Hf Hf O Hf O O O O Hf O O O Hf O O Hf Hf O O O O O O O Hf O O O Hf Hf Hf O O O O O O O O Hf O O O Hf Hf Hf O Hf O Hf O O Hf O O O O Hf Hf Hf O O Ce Ac O Ac O O Ce O O O O", "tags": "01011101001011010000100101111100011100000000010100001111011111011111100021121221221111222221221111221121121221112112212122112112122221121122122111111111111", "positions_angstrom": [[8.918, 8.432, 8.281], [5.576, 2.875, 13.327], [9.775, 1.052, 7.047], [6.739, 9.745, 10.472], [10.279, 8.35, 10.621], [4.148, 10.055, 9.568], [4.837, 8.443, 7.879], [9.233, 4.781, 11.377], [6.283, 1.078, 8.495], [0.777, 1.049, 6.46], [7.558, 9.709, 11.929], [5.702, 6.305, 5.45], [0.902, 0.134, 10.817], [4.836, 6.818, 9.881], [7.134, 6.383, 6.322], [10.464, 9.603, 11.669], [3.78, 4.45, 5.195], [2.109, 9.531, 5.335], [1.842, 8.138, 6.176], [5.511, 2.351, 7.849], [6.695, 10.397, 13.071], [2.535, 3.349, 7.149], [4.111, 5.93, 5.846], [9.088, 5.266, 9.818], [6.579, 3.515, 7.626], [1.311, 5.78, 14.715], [0.477, 1.355, 9.861], [0.563, 9.059, 13.026], [8.641, 7.22, 16.925], [9.466, 7.587, 9.52], [4.159, 5.885, 7.47], [8.142, 3.76, 7.348], [2.794, 3.078, 8.718], [3.285, 1.15, 14.663], [2.699, 4.354, 11.269], [10.343, 3.642, 11.92], [8.94, 2.442, 6.748], [2.239, 0.499, 6.033], [9.228, 8.556, 6.69], [8.087, 7.658, 5.921], [5.133, 6.892, 8.313], [8.111, 5.044, 6.323], [3.501, 2.99, 5.884], [4.367, 2.756, 8.918], [4.866, 2.257, 6.375], [10.323, 2.528, 10.769], [2.849, 6.98, 5.527], [6.211, 5.11, 11.304], [3.508, 9.333, 8.208], [3.264, 0.193, 7.314], [6.653, 6.576, 7.865], [2.259, 8.384, 7.745], [8.204, 6.658, 10.199], [1.26, 4.398, 11.983], [3.512, 5.65, 11.772], [4.643, 2.056, 12.289], [0.204, 7.961, 6.233], [2.475, 4.36, 9.658], [5.389, 1.378, 11.034], [7.943, 8.194, 12.492], [2.683, 2.64, 15.029], [3.496, 3.036, 11.686], [8.663, 4.085, 8.859], [5.621, 0.283, 9.864], [5.608, 7.138, 12.524], [10.249, 6.182, 9.122], [4.979, 6.174, 11.366], [1.844, 1.877, 9.196], [3.768, 0.943, 13.126], [9.102, 10.183, 6.438], [2.8, 1.732, 5.102], [9.939, 0.973, 8.667], [10.249, 8.076, 22.471], [5.137, 10.43, 19.23], [8.362, 10.48, 19.199], [6.749, 2.828, 22.474], [1.469, 5.448, 19.302], [1.502, 4.121, 22.845], [3.249, 1.353, 21.084], [5.026, 4.996, 19.191], [10.247, 9.327, 20.888], [3.249, 2.827, 22.472], [4.961, 1.115, 17.522], [6.792, 9.12, 18.7], [4.254, 7.76, 15.677], [7.487, 6.271, 12.325], [8.499, 1.682, 22.898], [3.249, 6.604, 21.086], [6.75, 6.603, 21.086], [8.497, 9.371, 22.846], [8.499, 5.49, 21.373], [8.683, 7.992, 18.426], [10.25, 6.605, 21.082], [1.498, 1.68, 22.896], [3.13, 9.058, 18.775], [0.994, 4.034, 16.799], [6.419, 4.841, 16.901], [10.313, 4.446, 18.669], [3.249, 8.077, 22.473], [4.998, 1.681, 22.897], [1.326, 2.882, 18.937], [1.435, 8.234, 18.057], [10.248, 1.354, 21.085], [6.998, 7.47, 16.697], [7.629, 5.21, 14.061], [5.0, 6.931, 22.898], [6.277, 3.94, 14.84], [6.748, 9.326, 20.889], [10.248, 4.078, 20.891], [9.332, 5.717, 16.986], [5.023, 6.436, 16.914], [8.378, 1.418, 17.216], [6.75, 8.076, 22.473], [1.487, 10.47, 19.309], [7.579, 2.653, 15.702], [4.995, 4.121, 22.846], [8.495, 4.123, 22.848], [6.75, 10.331, 17.039], [6.749, 1.354, 21.086], [10.01, 2.093, 16.025], [8.501, 6.93, 22.898], [4.999, 0.24, 21.373], [4.934, 7.946, 18.44], [3.213, 5.543, 17.273], [3.249, 4.077, 20.888], [3.046, 4.202, 18.815], [6.909, 4.11, 18.71], [1.498, 0.241, 21.37], [9.889, 3.24, 13.378], [4.999, 5.491, 21.373], [4.998, 9.371, 22.846], [8.497, 0.242, 21.373], [6.748, 4.076, 20.89], [4.585, 5.033, 15.131], [10.33, 9.301, 18.763], [1.497, 9.371, 22.844], [9.026, 10.38, 11.711], [8.484, 5.269, 19.329], [3.249, 9.325, 20.888], [10.249, 2.827, 22.474], [2.615, 4.627, 15.526], [1.498, 5.491, 21.373], [1.498, 6.93, 22.898], [3.263, 10.457, 17.462], [1.426, 1.578, 17.21], [1.241, 8.27, 15.091], [8.909, 3.002, 18.288], [5.949, 9.165, 14.819], [4.721, 0.918, 15.496], [3.677, 2.662, 17.682], [9.672, 4.044, 15.32], [10.104, 0.124, 17.336], [2.133, 0.14, 15.146], [9.488, 8.086, 15.876], [6.522, 2.219, 18.197]]}, "structure_after_r2SCAN": {"cell_angstrom": [10.5, 10.5, 28.0], "elements": "O O Si O O O O O O O Si O O O Si Si O O Si Si O O Si Si O O Si O Si Si O Si Si Si Si Si O Si Si O Si O Si O O O O O Si O O O O O O Si O O O O O O O Si O O Si O O O O O Hf O O Hf O O O O O Hf Hf Hf O Hf O O O O Hf O O O Hf O O Hf Hf O O O O O O O Hf O O O Hf Hf Hf O O O O O O O O Hf O O O Hf Hf Hf O Hf O Hf O O Hf O O O O Hf Hf Hf O O Ce Ac O Ac O O Ce O O O O", "tags": "01011101001011010000100101111100011100000000010100001111011111011111100021121221221111222221221111221121121221112112212122112112122221121122122111111111111", "positions_angstrom": [[8.918, 8.432, 8.281], [5.351, 2.817, 13.319], [9.775, 1.052, 7.047], [6.716, 9.756, 10.469], [10.254, 8.373, 10.594], [4.125, 10.046, 9.57], [4.837, 8.443, 7.879], [9.17, 4.777, 11.378], [6.283, 1.078, 8.495], [0.777, 1.049, 6.46], [7.513, 9.704, 11.935], [5.702, 6.305, 5.45], [0.868, 0.158, 10.835], [4.806, 6.828, 9.875], [7.134, 6.383, 6.322], [10.428, 9.609, 11.663], [3.78, 4.45, 5.195], [2.109, 9.531, 5.335], [1.842, 8.138, 6.176], [5.511, 2.351, 7.849], [6.633, 10.369, 13.075], [2.535, 3.349, 7.149], [4.111, 5.93, 5.846], [9.065, 5.269, 9.819], [6.579, 3.515, 7.626], [0.91, 5.582, 14.655], [0.479, 1.364, 9.852], [0.527, 9.012, 12.989], [8.281, 7.076, 16.843], [9.442, 7.584, 9.523], [4.159, 5.885, 7.47], [8.142, 3.76, 7.348], [2.794, 3.078, 8.718], [2.977, 1.086, 14.536], [2.616, 4.368, 11.23], [10.29, 3.632, 11.89], [8.94, 2.442, 6.748], [2.239, 0.499, 6.033], [9.228, 8.556, 6.69], [8.087, 7.658, 5.921], [5.133, 6.892, 8.313], [8.111, 5.044, 6.323], [3.501, 2.99, 5.884], [4.367, 2.756, 8.918], [4.866, 2.257, 6.375], [10.311, 2.569, 10.7], [2.849, 6.98, 5.527], [6.135, 5.105, 11.296], [3.508, 9.333, 8.208], [3.264, 0.193, 7.314], [6.653, 6.576, 7.865], [2.259, 8.384, 7.745], [8.17, 6.65, 10.179], [1.18, 4.44, 11.947], [3.441, 5.65, 11.747], [4.463, 2.0, 12.251], [0.204, 7.961, 6.233], [2.433, 4.38, 9.616], [5.303, 1.359, 11.037], [7.871, 8.159, 12.436], [2.433, 2.601, 14.842], [3.363, 3.014, 11.618], [8.663, 4.085, 8.859], [5.596, 0.284, 9.863], [5.521, 7.133, 12.526], [10.235, 6.18, 9.138], [4.909, 6.174, 11.355], [1.856, 1.866, 9.189], [3.529, 0.875, 13.013], [9.102, 10.183, 6.438], [2.8, 1.732, 5.102], [9.939, 0.973, 8.667], [9.849, 7.934, 22.369], [4.746, 10.309, 19.123], [7.986, 10.325, 19.112], [6.349, 2.686, 22.372], [1.075, 5.298, 19.196], [1.102, 3.98, 22.743], [2.849, 1.211, 20.982], [4.633, 4.852, 19.105], [9.847, 9.186, 20.786], [2.849, 2.685, 22.369], [4.589, 0.97, 17.405], [6.426, 8.999, 18.599], [3.859, 7.686, 15.632], [7.423, 6.245, 12.306], [8.099, 1.541, 22.796], [2.849, 6.462, 20.984], [6.35, 6.461, 20.983], [8.097, 9.23, 22.744], [8.099, 5.349, 21.271], [8.326, 7.853, 18.334], [9.85, 6.464, 20.98], [1.098, 1.539, 22.794], [2.747, 8.95, 18.676], [0.704, 3.893, 16.708], [6.05, 4.748, 16.828], [9.912, 4.292, 18.595], [2.849, 7.935, 22.371], [4.599, 1.539, 22.795], [0.943, 2.721, 18.834], [1.057, 8.137, 17.921], [9.848, 1.212, 20.983], [6.632, 7.335, 16.626], [7.474, 5.157, 14.025], [4.6, 6.789, 22.796], [6.027, 3.949, 14.785], [6.348, 9.185, 20.787], [9.848, 3.936, 20.789], [8.965, 5.56, 16.927], [4.654, 6.359, 16.851], [8.012, 1.33, 17.076], [6.35, 7.934, 22.37], [1.095, 10.33, 19.21], [7.285, 2.642, 15.617], [4.595, 3.98, 22.744], [8.095, 3.981, 22.746], [6.39, 10.205, 16.938], [6.349, 1.212, 20.984], [9.672, 2.009, 15.929], [8.101, 6.789, 22.796], [4.599, 0.099, 21.271], [4.549, 7.826, 18.379], [2.874, 5.409, 17.184], [2.849, 3.935, 20.786], [2.655, 4.059, 18.703], [6.508, 3.97, 18.623], [1.098, 0.1, 21.268], [9.822, 3.143, 13.31], [4.599, 5.35, 21.271], [4.598, 9.229, 22.744], [8.098, 0.1, 21.27], [6.349, 3.934, 20.788], [4.278, 4.997, 15.012], [9.94, 9.194, 18.659], [1.097, 9.23, 22.742], [8.985, 10.368, 11.742], [8.08, 5.129, 19.23], [2.849, 9.184, 20.786], [9.849, 2.685, 22.372], [2.327, 4.52, 15.422], [1.098, 5.35, 21.271], [1.098, 6.789, 22.796], [2.867, 10.339, 17.356], [1.059, 1.435, 17.078], [0.981, 8.171, 15.108], [8.536, 2.838, 18.236], [5.668, 9.022, 14.659], [4.369, 0.775, 15.394], [3.308, 2.526, 17.561], [9.463, 4.004, 15.217], [9.721, 0.01, 17.223], [1.767, 0.157, 15.053], [9.128, 7.905, 15.776], [6.142, 2.099, 18.045]]}, "run_times": ["melt and quench of 2 cells with the learned potential PET-MAD, 64 runs (155 atoms): 1,849 to 4,348 s each on 4 vCPUs (AMD EPYC, Intel Xeon).", "r²SCAN relaxation, 128 runs (155 atoms): 403 to 8,822 s each on 16 vCPUs (AMD EPYC, Intel Xeon).", "HSE06 single point, 4 runs (155 atoms): 722 to 1,228 s each on 16 vCPUs (AMD EPYC, Intel Xeon)."]}